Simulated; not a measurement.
{"formula": "Zn(NH3)CO3", "space_group": "Pna2_1", "property": "refractive index and optical absorption", "method": {"name": "r²SCAN+rVV10 by independent particles, moved to HSE06's gap, without excitons, local fields, phonons or spin–orbit coupling", "program": "dft", "known_error": "In our tests on 54 crystals with direct gaps over 1.2 eV, it missed the refractive index measured below the gap by 3% on average, while Abbe numbers were about a quarter too high, and absorption near the edge was often only half the measured."}, "notes": ["The remaining notes are on the crystal's structure and ground state.", "The gap in r²SCAN+rVV10 is typically 20 to 30% too narrow, by our tests."], "caution": "The crystal's structure or ground state is in some doubt; see the notes after the results.", "structure": {"cell": {"a": 9.197, "b": 7.543, "c": 5.256}, "sites": [["Zn", "4a", 0.1425, 0.1826, 0], ["C", "4a", 0.122, 0.8617, 0.2579], ["O", "4a", -0.0148, 0.8935, 0.2242], ["O", "4a", 0.1606, 0.7189, 0.3733], ["O", "4a", 0.2181, 0.9688, 0.1746], ["N", "4a", 0.0606, 0.3456, 0.2606], ["H", "4a", 0.0447, 0.6303, 0.7114], ["H", "4a", 0.0611, 0.2818, 0.4321], ["H", "4a", 0.1099, 0.4656, 0.2863]], "relaxed_in": "r²SCAN+rVV10", "starting_structure": "a calculated one from the Materials Project"}, "values": {"refractive_index_at_long_wavelengths": 1.56, "electronic_permittivity": 2.43, "refractive_index_at_589_nm": 1.57, "refractive_index_at_589_nm_by_polarisation": {"along a": 1.61, "along b": 1.58, "along c": 1.52}, "birefringence_at_long_wavelengths": 0.089, "birefringence_at_589_nm": 0.093, "abbe_number": 65, "onset_of_direct_absorption_at_1_per_μm_eV": 6.99, "onset_above_band_gap_eV": 1.19, "onset_of_direct_absorption_at_10_per_μm_eV": 7.75, "direct_absorption_at_589_nm_per_μm": 0, "efficiency_of_an_ideal_solar_cell_0.5_μm_thick_by_direct_absorption_percent": 0.0}, "ground_state": {"method": "r²SCAN+rVV10", "program": "dft", "energy_above_hull_meV_per_atom": 3, "magnetic_order": "none"}, "notes_on_the_results": {"notes": ["Every transition is moved up by 1.48 eV, which makes the least direct gap 5.80 eV, as in HSE06. That is also its band gap.", "The transition across r²SCAN+rVV10's least direct gap, at Γ, is forbidden or nearly so: its Kane energy 2|p|²/m is under 0.01 eV. The first transition at that point whose mean Kane energy is 1 eV or more lies 1.25 eV higher.", "Direct absorption that is under 1 per μm, but can still matter in a thick piece, begins at the least direct gap of 5.80 eV.", "Some polarisation reaches 1 per μm at 6.94 eV, and at 7.19 eV all of them do, a spread of 0.25 eV. By axis, it is first reached at 7.05 eV along a, 6.94 eV along b and 7.19 eV along c.", "Up to 13 eV, the mean ε₂, smoothed, has a peak of 4.2 at 9.1 eV.", "The onsets share the error of HSE06's gap. In our tests on crystals other than halides to which it gave 4 to 6 eV, HSE06 missed 14 measured band gaps by 0.4 eV on average, nearly always too narrow, and 28 edges of absorption by as much, either way.", "The remaining notes are on the crystal's structure and ground state.", "The crystal's relaxation moved far from the starting structure."]}, "run_times": {"this_property": ["HSE06 single point with band energies (36 atoms, 18 k-points, bands at 6 k-points): 36 s on 16 vCPUs (AMD EPYC).", "r²SCAN+rVV10 single point with independent-particle optics, 2 runs (36 atoms, 54 k-points): 38 s (1 k-point for the optics, 55 empty bands) and 2.9 min (88 empty bands) on 16 vCPUs (AMD EPYC).", "Together these used 67 vCPU-minutes."]}}